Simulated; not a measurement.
{"formula": "TlTaOBr4", "space_group": "C2", "property": "relaxed structure and formation energy", "method": {"name": "r²SCAN+rVV10", "program": "our DFT code", "known_error": "On layered crystals in our tests, it missed measured formation enthalpies by 0.08 eV per atom and volumes by 1.9% on average. Its competing phases and elements may have used any of our builds. Put on one zero, their energies agreed within 0.13 meV per atom in nine of ten, but about one magnetic run in fifty ended in another state."}, "notes": ["DFT took every step of the relaxation. No distortion of lower symmetry was looked for, except any that an order of spins or orbitals brings, so the crystal may be unstable against one.", "The values with spin–orbit coupling rest on a further run, with no atom moved. All the others leave it out. In our tests on six compounds, our DFT code and VASP differed by 0.01 eV per atom on average in the coupling's effect on the formation energy.", "The hull is built from a list of measured and predicted phases of these elements, in the same method. Most of those were relaxed by a learned potential and then loosely by DFT, which in a few left the potential's cell as it was.", "In our tests the cohesive energies of 22 transition metals missed by 0.4 eV per atom on average, and a compound carries its elements' errors in proportion.", "Without spin–orbit coupling, which lowers free atoms of Tl, Pb, Bi and Po, the cohesive energy is too high.", "A label such as Br1 counts that element's sites, in the structure's order.", "Our list of phases has no other structure of this formula, so none was compared.", "The gap of a halide in r²SCAN+rVV10 is typically 25 to 35% too narrow, by our tests."], "values": {"formation_energy_eV_per_atom": -1.472, "energy_above_hull_meV_per_atom": 0, "cohesive_energy_eV_per_atom": 4.25, "band_gap_eV": 1.67, "gap_is_direct": false, "least_direct_gap_eV": 2.03, "density_g_per_cm3": 6.38, "volume_Å3_per_atom": 26.82, "magnetic_order": "none", "formation_energy_with_spin_orbit_eV_per_atom": -1.445, "band_gap_with_spin_orbit_eV": 1.59, "least_direct_gap_with_spin_orbit_eV": 1.91, "dimensions_of_bonding": 2, "is_polar": true, "nearest_neighbours_Å": {"Ta–O": 1.85, "Ta–Br": 2.54, "Tl–Br": 3.31}, "neighbours": {"Tl": "8 Br at 3.31 to 3.39 Å [TlBr₈ cube]", "Ta": "2 O at 1.85 and 2.03 Å (180° apart) and 4 Br (2 at 2.54 and 2 at 2.55 Å) [TaO₂Br₄ octahedron, uneven bonds]", "O": "2 Ta at 1.85 and 2.03 Å (180° apart)", "Br1": "1 Ta at 2.54 Å and 2 Tl at 3.31 and 3.34 Å", "Br2": "1 Ta at 2.55 Å and 2 Tl at 3.37 and 3.39 Å"}, "shortest_distances_of_other_pairs_Å": {"Tl–Tl": 3.88, "Ta–Ta": 3.88}, "lowest_mixture_of_other_formulas": [{"formula": "TlTaBr6", "space_group": "C2/c", "share_of_atoms": 0.571, "formation_energy_eV_per_atom": -1.049, "structure_is_from": "Alexandria"}, {"formula": "TaO2Br", "space_group": "Cmcm", "share_of_atoms": 0.286, "formation_energy_eV_per_atom": -2.529, "structure_is_from": "OQMD"}, {"formula": "TlBr", "space_group": "Pm-3m", "share_of_atoms": 0.143, "formation_energy_eV_per_atom": -0.954, "structure_is_from": "the Materials Project"}], "energy_above_that_mixture_meV_per_atom": -14}, "structure": {"cell": {"a": 13.166, "b": 3.88, "c": 7.711, "beta": 107.64}, "sites": [["Tl", "2a", 0, 0, 0], ["Ta", "2b", 0, 0.4738, 0.5], ["O", "2b", 0, 0.9977, 0.5], ["Br", "4c", 0.1413, 0.5045, 0.3373], ["Br", "4c", 0.146, 0.504, 0.8059]], "relaxed_in": "r²SCAN+rVV10", "before_relaxation": {"source": "a calculated one from the Open Quantum Materials Database", "space_group": "C2", "cell": {"a": 14.62, "b": 3.927, "c": 7.82, "beta": 106.27}, "sites": [["Tl", "2a", 0, 0, 0], ["Ta", "2b", 0, 0.4735, 0.5], ["O", "2b", 0, 0.9989, 0.5], ["Br", "4c", 0.1285, 0.5058, 0.336], ["Br", "4c", 0.1296, 0.5055, 0.7978]]}}, "notes_on_the_results": {"notes": ["Through its 8 Br, Tl shares faces with 2 Tl, and edges with 4 Ta. Through its 2 O and 4 Br, Ta shares edges with 4 Tl, and corners with 2 Ta (Ta–O–Ta 180°).", "The strongest bonds, judged by their lengths, form layers, and the shortest contact between those is Br–Br at 3.73 Å.", "The formation energy is relative to hcp Tl, bcc Ta, O₂ molecules and solid Br₂.", "No moments survive from a start with parallel spins.", "The band gap is indirect, from the zone-boundary point k = (0, 0, 0.5) to the zone-boundary point k = (0.5, 0.5, 0). The least direct gap lies at the zone-boundary point k = (0, 0, 0.5). Here k is in the reciprocal axes of the conventional cell."]}, "run_times": {"relaxation_and_ground_state": ["Our DFT code, r²SCAN+rVV10 single point, 3 runs (7 atoms): from 8 s (36 k-points) to 13 s (60 k-points, spin-polarised) on 4 vCPUs (AMD EPYC), summing to 32 s.", "Our DFT code, r²SCAN+rVV10 relaxation, 4 runs (7 atoms): from 10 s (36 k-points, 4 steps) to 20 s (60 k-points, 8 steps) on 4 vCPUs (AMD EPYC), summing to 59 s.", "Our DFT code, r²SCAN+rVV10 relaxation, 2 runs (7 atoms, 225 k-points, 4 steps): 10 to 15 s each on 16 vCPUs (AMD EPYC).", "Our DFT code, r²SCAN+rVV10 single point with band energies, 2 runs (7 atoms, 60 k-points): 8 s (bands at 13 k-points) and 20 s (bands at 88 k-points) on 4 vCPUs (AMD EPYC).", "Our DFT code, r²SCAN+rVV10+SOC single point with band energies (7 atoms, 36 k-points, bands at 12 k-points): 7 s on 16 vCPUs (AMD EPYC).", "Together these used 16 vCPU-minutes."]}}